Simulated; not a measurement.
{"material": "amorphous SiO₂/largely crystalline HfO₂ with an oxide layer of 75% Ge and 25% Ta", "family": "dipole layers between amorphous silica and largely crystalline hafnia", "design": {"dopant": "Ta", "codopant": "Ge", "share": 75}, "added_cations_1e14_per_cm2": {"Ge": 5.44, "Ta": 1.81}, "method": "Learned potentials made this structure. NEP89 quenched the two films, and PET-MAD relaxed them, and then, with every mass set to 25 u, melted the middle of the stack at 5000 K, held it at 3200 K for 4.5 ps, cooled it to 1400 K in 9 ps and then to 100 K, and relaxed it. r²SCAN at 500 eV (PAW, Γ point, dipole correction) then relaxed it for up to 12 steps, towards 0.12 eV/Å. Atoms tagged 0 stayed where the potentials put them, and those tagged 2 moved as one body. The undoped stacks' and crystalline oxides' values were calculated beforehand in the DFT code, with the same PAW files. A threshold shift is the vacuum step of a blank, which is the same stack with a layer of HfO₂, less this stack's.", "check_against_measurements": "This method missed its check: for six elements, differences between mean shifts were 0.32 V off, where 0.25 was allowed and predicting no change gives 0.44. That supports a large change's direction, and not its size. The other quantities are unchecked. No measured shift was compared for Ge.", "limits": "There is no silicon channel, gate metal or fixed charge, and the layer was put at the interface by hand. The potentials have no explicit long-range electrostatics. PET-MAD's energies favour large dipoles more than r²SCAN's do, so it probably exaggerates differences between layers. The slab's free faces can set its gap. The melt's height is fixed by an assumed volume for each oxide, which the added thickness mostly repeats.", "note": "This is one small glass. Its step scatters from glass to glass by 0.6 to 1.2 V, depending on the layer, so only the mean of many is a prediction. A state's shares are as the DFT code divides it among the atoms, and another division would give other shares.", "zero_of_the_shifts": "The blank only adds HfO₂ to HfO₂, which should shift nothing, yet its vacuum step lies 0.26 ± 0.05 V from that of the stack with no layer, for an unknown cause. So the zero of these shifts is unsure by about that much, and those from the blank were mostly more negative than the measured ones. This layer's mean shift is negative from the blank and positive from the stack with no layer, so the calculation doesn't show which way it moves a threshold.", "threshold_shift_of_all_cells_V": {"mean": -0.209, "standard_error": 0.072, "cells": 126, "mean_from_the_stack_with_no_layer": 0.06}, "r2SCAN": {"vacuum_step_hafnia_less_silica_eV": -0.225, "slab_gap_eV": 3.273, "highest_filled_state_shares": {"O": 0.94, "Si": 0.0, "Hf": 0.04, "Ge": 0.01, "Ta": 0.0}, "lowest_empty_state_shares": {"O": 0.59, "Si": 0.12, "Hf": 0.0, "Ge": 0.29, "Ta": 0.0}, "threshold_shift_V": -1.566, "largest_force_left_eV_per_angstrom": 0.108, "dopants": {"Ge": {"effective_coordination_number": 3.87, "oxygen_bond_angstrom": 1.748, "share_of_its_oxygens_on_Si": 0.54, "share_of_its_oxygens_on_Hf": 0.33}, "Ta": {"effective_coordination_number": 5.26, "oxygen_bond_angstrom": 1.951, "share_of_its_oxygens_on_Si": 0.08, "share_of_its_oxygens_on_Hf": 0.67}}, "Si_O_Si_bridges": 41, "oxygens_on_one_Si": 14, "O_O_bonds": 0}, "structure_from_the_learned_potentials": {"cell_angstrom": [10.5, 10.5, 29.0], "elements": "O O Si O Si O Si O O O O Si O Si O O Si O O O O O O Si O O O O Si O O O Si Si Si O O Si O O Si O Si O O Si Si O O Si O Si Si O Si Si O O O O O O O O O O O Si O O Si Si Hf O O Hf O Hf Hf O O O O O O Hf O Hf O O O O O Hf Hf O Hf Hf O O Hf Hf O O Hf Hf Hf O O Hf O Hf O O O O O O Hf Hf O O O Hf O Hf O O O O O O O O O O O O Hf O O O Hf Hf Ge O Ge O O O O Ge O O O Ge O Ge Ta O O Ge O O Ta O O O O", "tags": "1110001100010010101011111100111101111010010011000101000010111001101101012222221122122222112122221221112112112121112222121212112111211111211211211111111111111111111111111", "positions_angstrom": [[7.464, 2.904, 10.448], [3.237, 5.851, 9.953], [2.054, 8.344, 13.454], [10.055, 2.446, 8.886], [4.059, 4.326, 5.936], [10.076, 6.903, 7.728], [2.529, 7.241, 10.578], [6.761, 1.961, 14.818], [9.13, 8.247, 5.85], [6.52, 6.773, 7.691], [8.006, 0.011, 5.782], [4.669, 9.43, 10.508], [5.602, 4.932, 5.871], [1.937, 6.441, 5.628], [1.186, 7.364, 9.673], [5.473, 0.71, 6.519], [9.784, 4.841, 12.174], [7.048, 4.171, 7.923], [9.642, 6.228, 11.391], [9.766, 10.467, 7.634], [8.9, 0.439, 10.086], [5.613, 8.346, 9.757], [1.904, 1.383, 10.24], [3.33, 1.567, 9.407], [6.726, 5.107, 10.611], [9.726, 8.834, 11.322], [3.003, 5.303, 5.09], [2.064, 6.485, 7.254], [9.233, 10.362, 11.544], [8.348, 4.242, 12.578], [1.337, 4.374, 8.915], [4.734, 3.211, 15.375], [3.913, 1.186, 6.363], [8.754, 7.554, 11.082], [7.539, 4.231, 9.452], [4.41, 0.465, 9.953], [2.165, 7.324, 12.152], [9.46, 9.825, 6.144], [9.087, 4.767, 9.271], [7.665, 1.368, 7.976], [1.809, 9.397, 5.886], [8.143, 7.63, 9.576], [6.841, 5.403, 6.868], [6.835, 9.361, 7.895], [7.511, 7.612, 12.115], [10.414, 3.884, 9.429], [6.793, 7.977, 8.75], [0.389, 10.054, 5.361], [3.007, 0.001, 5.653], [5.413, 2.508, 14.089], [3.948, 2.685, 5.644], [2.985, 4.545, 8.956], [1.074, 7.456, 8.089], [0.328, 6.162, 5.324], [9.141, 1.09, 8.651], [9.542, 6.713, 6.202], [0.546, 10.008, 16.411], [3.537, 4.511, 7.417], [2.108, 4.292, 15.029], [5.869, 3.417, 12.772], [0.025, 3.644, 11.096], [3.166, 1.264, 7.808], [1.465, 8.93, 7.449], [0.356, 4.925, 13.33], [5.288, 9.532, 11.993], [2.218, 7.992, 5.124], [2.561, 9.902, 13.269], [6.999, 3.88, 11.739], [8.254, 5.712, 6.088], [3.641, 3.175, 9.615], [6.946, 0.243, 7.025], [1.05, 3.612, 14.052], [9.971, 8.682, 23.472], [2.967, 2.185, 21.903], [8.216, 4.589, 23.899], [8.22, 0.775, 22.384], [9.965, 2.187, 21.9], [4.718, 0.775, 22.387], [8.213, 5.168, 18.32], [4.376, 1.432, 13.488], [2.968, 7.433, 21.887], [1.219, 9.827, 23.904], [1.887, 2.822, 12.827], [8.222, 9.831, 23.905], [9.969, 4.906, 22.084], [6.47, 8.684, 23.476], [6.468, 10.16, 22.095], [1.221, 6.021, 22.367], [8.855, 8.179, 15.89], [8.218, 1.328, 20.062], [4.716, 9.831, 23.91], [1.37, 8.654, 19.972], [9.974, 7.433, 21.884], [2.97, 3.438, 23.485], [6.468, 3.442, 23.48], [8.217, 2.145, 23.856], [1.084, 4.771, 18.422], [9.967, 3.44, 23.482], [9.97, 10.16, 22.088], [2.742, 8.758, 17.785], [1.228, 10.05, 18.543], [10.095, 7.447, 19.772], [4.72, 2.143, 23.86], [9.803, 9.101, 18.611], [6.385, 7.58, 19.775], [1.219, 0.774, 22.382], [10.198, 2.317, 19.872], [1.168, 6.147, 20.242], [1.219, 7.385, 23.843], [6.883, 8.135, 16.244], [1.219, 4.583, 23.9], [0.155, 1.698, 16.191], [6.683, 9.756, 17.331], [10.008, 6.228, 18.157], [6.469, 4.907, 22.079], [8.222, 7.391, 23.838], [6.464, 2.186, 21.9], [2.971, 4.904, 22.086], [3.066, 7.454, 19.708], [8.22, 6.024, 22.365], [7.133, 4.023, 19.551], [4.72, 4.588, 23.901], [8.246, 6.443, 20.196], [2.969, 8.682, 23.475], [1.305, 0.906, 20.268], [4.505, 9.951, 17.662], [1.215, 2.14, 23.857], [4.728, 6.359, 20.29], [7.938, 10.365, 12.519], [4.718, 8.727, 19.379], [6.471, 7.436, 21.886], [8.593, 1.222, 16.581], [4.642, 3.479, 19.831], [10.275, 1.069, 18.308], [6.336, 1.79, 17.958], [7.674, 4.016, 16.756], [4.722, 7.39, 23.838], [7.522, 9.19, 19.792], [8.299, 10.451, 18.48], [2.969, 10.158, 22.091], [9.655, 4.048, 19.226], [4.8, 1.005, 20.235], [4.719, 6.022, 22.365], [3.081, 2.221, 19.642], [7.267, 2.358, 16.461], [4.065, 5.62, 16.135], [6.768, 9.055, 12.798], [0.428, 3.404, 17.092], [2.615, 6.221, 18.163], [6.988, 6.823, 17.893], [2.959, 0.74, 18.249], [0.059, 8.454, 15.675], [10.398, 0.825, 12.166], [4.828, 8.062, 16.698], [6.404, 8.653, 14.405], [3.414, 4.0, 16.168], [3.033, 7.724, 14.574], [1.034, 1.985, 11.61], [3.099, 7.209, 16.417], [1.136, 7.232, 16.292], [2.93, 3.534, 17.764], [3.211, 0.536, 14.491], [0.499, 8.427, 13.953], [3.268, 8.654, 10.336], [6.184, 2.475, 19.828], [2.002, 1.521, 15.274], [10.294, 2.718, 14.507], [4.186, 10.445, 15.79], [1.465, 3.428, 19.893]]}, "structure_after_r2SCAN": {"cell_angstrom": [10.5, 10.5, 29.0], "elements": "O O Si O Si O Si O O O O Si O Si O O Si O O O O O O Si O O O O Si O O O Si Si Si O O Si O O Si O Si O O Si Si O O Si O Si Si O Si Si O O O O O O O O O O O Si O O Si Si Hf O O Hf O Hf Hf O O O O O O Hf O Hf O O O O O Hf Hf O Hf Hf O O Hf Hf O O Hf Hf Hf O O Hf O Hf O O O O O O Hf Hf O O O Hf O Hf O O O O O O O O O O O O Hf O O O Hf Hf Ge O Ge O O O O Ge O O O Ge O Ge Ta O O Ge O O Ta O O O O", "tags": "1110001100010010101011111100111101111010010011000101000010111001101101012222221122122222112122221221112112112121112222121212112111211111211211211111111111111111111111111", "positions_angstrom": [[7.575, 2.866, 10.409], [3.295, 5.829, 9.895], [2.241, 8.169, 13.432], [10.055, 2.446, 8.886], [4.059, 4.326, 5.936], [10.076, 6.903, 7.728], [2.588, 7.2, 10.542], [6.969, 1.698, 14.718], [9.13, 8.247, 5.85], [6.52, 6.773, 7.691], [8.006, 0.011, 5.782], [4.687, 9.402, 10.534], [5.602, 4.932, 5.871], [1.937, 6.441, 5.628], [1.224, 7.334, 9.664], [5.473, 0.71, 6.519], [9.858, 4.803, 12.212], [7.048, 4.171, 7.923], [9.697, 6.18, 11.406], [9.766, 10.467, 7.634], [8.928, 0.399, 10.064], [5.605, 8.323, 9.741], [1.924, 1.354, 10.226], [3.353, 1.536, 9.414], [6.763, 5.036, 10.631], [9.771, 8.787, 11.287], [3.003, 5.303, 5.09], [2.064, 6.485, 7.254], [9.277, 10.312, 11.516], [8.418, 4.194, 12.582], [1.365, 4.342, 8.921], [4.93, 2.956, 15.316], [3.913, 1.186, 6.363], [8.798, 7.503, 11.067], [7.584, 4.215, 9.443], [4.434, 0.438, 9.964], [2.302, 7.172, 12.116], [9.46, 9.825, 6.144], [9.122, 4.768, 9.247], [7.665, 1.368, 7.976], [1.809, 9.397, 5.886], [8.148, 7.603, 9.567], [6.841, 5.403, 6.868], [6.835, 9.361, 7.895], [7.557, 7.548, 12.092], [10.437, 3.872, 9.445], [6.793, 7.977, 8.75], [0.389, 10.054, 5.361], [3.007, 0.001, 5.653], [5.611, 2.267, 14.034], [3.948, 2.685, 5.644], [3.01, 4.507, 8.957], [1.074, 7.456, 8.089], [0.328, 6.162, 5.324], [9.141, 1.09, 8.651], [9.542, 6.713, 6.202], [0.908, 9.765, 16.296], [3.537, 4.511, 7.417], [2.245, 4.141, 15.058], [6.001, 3.234, 12.738], [0.07, 3.623, 11.104], [3.166, 1.264, 7.808], [1.465, 8.93, 7.449], [0.413, 4.825, 13.388], [5.345, 9.441, 12.001], [2.218, 7.992, 5.124], [2.713, 9.732, 13.255], [7.093, 3.794, 11.727], [8.254, 5.712, 6.088], [3.673, 3.143, 9.607], [6.946, 0.243, 7.025], [1.16, 3.509, 14.074], [10.323, 8.281, 23.349], [3.319, 1.783, 21.78], [8.568, 4.187, 23.776], [8.571, 0.373, 22.261], [10.317, 1.786, 21.777], [5.07, 0.373, 22.264], [8.563, 4.791, 18.197], [4.566, 1.203, 13.433], [3.319, 7.031, 21.764], [1.571, 9.425, 23.781], [1.983, 2.78, 12.797], [8.574, 9.43, 23.782], [10.321, 4.504, 21.961], [6.821, 8.282, 23.353], [6.819, 9.758, 21.972], [1.572, 5.619, 22.244], [9.125, 7.955, 15.84], [8.53, 0.938, 19.923], [5.067, 9.429, 23.786], [1.697, 8.297, 19.885], [10.326, 7.032, 21.761], [3.321, 3.037, 23.362], [6.82, 3.04, 23.357], [8.568, 1.744, 23.733], [1.426, 4.464, 18.398], [10.319, 3.038, 23.359], [10.322, 9.758, 21.965], [3.111, 8.482, 17.744], [1.587, 9.72, 18.475], [10.4, 7.105, 19.652], [5.072, 1.742, 23.737], [10.224, 8.7, 18.397], [6.742, 7.195, 19.665], [1.571, 0.372, 22.259], [10.525, 1.982, 19.755], [1.489, 5.793, 20.125], [1.57, 6.983, 23.72], [7.158, 7.817, 16.179], [1.571, 4.181, 23.777], [0.417, 1.4, 16.134], [7.022, 9.4, 17.32], [10.341, 5.872, 18.039], [6.821, 4.505, 21.956], [8.573, 6.989, 23.715], [6.816, 1.784, 21.777], [3.322, 4.502, 21.963], [3.426, 7.132, 19.609], [8.571, 5.622, 22.242], [7.459, 3.602, 19.363], [5.072, 4.186, 23.778], [8.577, 6.014, 20.07], [3.32, 8.28, 23.352], [1.639, 0.553, 20.153], [4.864, 9.708, 17.632], [1.566, 1.738, 23.734], [5.072, 5.996, 20.156], [7.972, 10.312, 12.466], [5.103, 8.385, 19.294], [6.823, 7.035, 21.763], [8.849, 0.848, 16.49], [4.991, 3.105, 19.838], [10.568, 0.69, 18.218], [6.514, 1.445, 17.804], [8.031, 3.622, 16.644], [5.074, 6.988, 23.715], [8.059, 8.7, 19.717], [8.698, 10.032, 18.386], [3.32, 9.756, 21.968], [9.974, 3.742, 19.224], [5.142, 0.597, 20.074], [5.071, 5.621, 22.242], [3.411, 1.906, 19.572], [7.523, 1.989, 16.369], [4.329, 5.385, 15.968], [6.839, 8.989, 12.8], [0.712, 3.016, 17.148], [2.93, 5.947, 18.049], [7.32, 6.45, 17.767], [3.287, 0.461, 18.16], [0.326, 8.218, 15.649], [10.442, 0.776, 12.136], [5.132, 7.807, 16.619], [6.616, 8.548, 14.413], [3.636, 3.784, 16.091], [3.282, 7.552, 14.496], [1.084, 1.943, 11.622], [3.392, 6.981, 16.326], [1.43, 7.03, 16.266], [3.239, 3.307, 17.703], [3.448, 0.307, 14.486], [0.688, 8.185, 13.914], [3.278, 8.644, 10.332], [6.523, 2.078, 19.72], [2.262, 1.345, 15.212], [10.47, 2.541, 14.528], [4.451, 10.195, 15.752], [1.79, 3.079, 19.844]]}, "run_times": ["melt and quench of 2 cells with the learned potential PET-MAD, 64 runs (169 atoms): 2,138 to 6,758 s each on 4 vCPUs (AMD EPYC, Intel Xeon).", "r²SCAN relaxation, 127 runs (169 atoms): 109 to 902 s each on 16 vCPUs (AMD EPYC, Intel Xeon).", "HSE06 single point, 4 runs (169 atoms): 449 to 876 s each on 16 vCPUs (AMD EPYC, Intel Xeon)."]}